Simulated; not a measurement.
{"formula": "SrNi3Ga2", "space_group": "P6/mmm", "property": "optical response and colour of a metal", "method": {"name": "r²SCAN", "program": "dft", "known_error": "In our tests on 21 metals, its reflectance near 633 nm missed the measured one by 4 percentage points in the median, but by 19 to 28 in copper, TiN and AuAl₂, and in an earlier test by 38 in VN."}, "notes": ["The spectrum is that of independent particles, without local fields or spin–orbit coupling. The free electrons' damping isn't calculated, but taken as 0.1 eV. The transitions between bands are smeared by 0.1 eV, and their lifetimes, which would smooth peaks and dips, are left out.", "A reflectance is a flat surface's at normal incidence, and the colour is that of its mirror reflection in daylight. They and ε are means over polarisations. The film is free-standing and has that mean ε, and the sunlight is AM1.5G. The sphere is far smaller than the wavelength, and a value for a range is a mean over photon energy. The dip is the lowest clear local minimum from 390 to 750 nm, and its place is only rough.", "The lowest plasmon is taken as the first energy at which ε₁ rises through zero with an ε₂ under 2, or under 5 if that zero is sharp. The strongest peak of energy loss can lie far higher. Over 8 eV ε₁ often grazes zero, so the plasmon can be many eV wide, and another zero could have counted. Its energy hasn't been tested against measurement."], "structure": {"cell": {"a": 5.369, "c": 3.755}, "sites": [["Sr", "1a", 0, 0, 0], ["Ni", "3g", 0.5, 0, 0.5], ["Ga", "2c", "1/3", "2/3", 0]], "relaxed_in": "r²SCAN", "starting_structure": "a calculated one from the Open Quantum Materials Database"}, "values": {"unscreened_plasma_energy_of_free_electrons_eV": 4.5, "least_unscreened_plasma_energy_over_polarisations_eV": 2.38, "polarisation_of_plasmon_and_onset": "along c", "lowest_plasmon_eV": 13.68, "interband_onset_eV": null, "reflectance_percent": {"450 nm": 33, "550 nm": 54, "633 nm": 66, "650 nm": 68}, "permittivity_at_633_nm": {"ε1": -9.3, "ε2": 9.6}, "dip_in_reflectance": {"wavelength_nm": 440, "reflectance_percent": 33}, "interband_ε2": {"0.5 eV": 52, "0.75 eV": 46, "1 eV": 50, "1.25 eV": 31, "1.5 eV": 20, "2 eV": 8.9, "3 eV": 7.2, "5 eV": 6.0}, "plasmonic_quality_−ε1/ε2_at_633_nm": 0.97, "colour_CIELAB": {"L*": 79, "a*": 5, "b*": 22, "C*": 22}, "sunlight_absorbed_by_an_opaque_piece_percent": 38, "daylight_through_a_10_nm_film_percent": 48, "width_of_hyperbolic_range_eV": 0.0, "absorption_of_a_small_sphere_in_water_um2_per_um3": {"400 to 700 nm": 25, "700 to 1350 nm": 4.2}, "mean_interband_ε2_from_800_to_2500_nm": 40}, "ground_state": {"method": "r²SCAN", "program": "dft", "energy_above_hull_meV_per_atom": 0, "magnetic_order": "none"}, "notes_on_the_results": {"notes": ["The free electrons' plasma energy is 4.50 eV (2.4 across c and 7.0 along c). The plasmon is given for light polarised along c, where the crystal conducts best. That polarisation's ε₁ first rises through zero at 3.19 eV, but with an ε₂ of 6.7 that is too damped to count as a plasmon. The lowest zero that is sharp, or has little loss, is the plasmon at 13.68 eV.", "Up to 8 eV, the mean ε₂ of the transitions between bands has a local peak of 12 at 3.4 eV. For light polarised along c, the ε₂ of the transitions between bands is already over 1 at 0.3 eV, the lowest energy that is looked at, so no onset is given. A clear window, in which it stays under 1 just above the plasmon, is looked for only where the plasmon lies under 5 eV.", "At 633 nm, by axis, ε is −6.0 + 11i across c and −16 + 6.6i along c. Depending on the polarisation, it reflects 58% across c and 84% along c, a contrast of 26 points.", "Between 0.5 and 5 eV, a small sphere of it in water absorbs with its most prominent peak at 2.39 eV, where its cross-section for each volume is 33 μm² per μm³ and ε is −0.55 + 6.1i for the polarisation that absorbs most. By 5 eV that cross-section has risen further, to 85. The sphere's plasmon needs ε₁ near −3.5 and a small ε₂.", "From 2.44 eV to 3.18 eV, ε₁ is negative for one polarisation and positive for another, and that is the widest of several such stretches. But to count as hyperbolic it has to be larger in size than ε₂ in both, and no such range is 0.05 eV wide. Within that stretch it comes nearest at 2.74 eV, where ε is 3.5 + 5.3i across c and −3.8 + 6.1i along c."]}, "run_times": {"this_property": ["r²SCAN single point with independent-particle optics (6 atoms, 768 k-points, 95 bands, k·p interpolation between the k-points): 50 s on 4 vCPUs (AMD EPYC)."]}}